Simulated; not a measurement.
{"material": "amorphous Si₇₅C₂₅ at 2.384 g/cm³", "family": "covalent amorphous films", "design": {"base": "Si", "second": "C", "second_percent": 25, "third": null, "third_percent": 0, "fourth": null, "fourth_percent": 0, "packing": 98}, "nominal_atomic_percent": {"C": 25.0, "Si": 75.0}, "method": "One cell of this glass, which learned potentials quenched from the melt and DFT then relaxed. One cell's values scatter about the glass's. Springs hindered gas molecules from forming while it was hot, and where there is Si they also hinder any O from bonding to C or H. The density is an input. So fast a quench leaves far more dangling bonds than a real film has, and the composition may really crystallise or unmix. VASP then calculated the cells in r²SCAN+rVV10 at one k-point, without spin. A cell counts as relaxed if no force is over 0.15 eV/Å. A learned potential proposes how the ions follow a strain or a field, and directions in which it slides are pinned. That can leave one cell's modulus a fifth too high. The moduli are Voigt's averages, an upper bound. Neighbours are counted within 0.4 Å of the sum of their covalent radii but not across four-membered rings, and their means are over the atoms other than hydrogen. The mean bond length averages each kind of bond's median, and leaves out bonds to hydrogen. The formation energy is from the elements' crystals and molecules, whose runs had their own cutoff and k-meshes, with no correction. The electrons' responses are plain r²SCAN's. The spectrum is of independent electrons on a finer mesh, with the empty bands raised by HSE06's shift. The index is at 633 nm, from ε∞ in a finite field, with that spectrum's dispersion. A defect's absorption can pull a cell's index below √ε∞.", "check_against_measurements": {"summary": "Against measurements on deposited films, at their measured densities, this method's mean error, and its root-mean-square error in a change, were: Young's modulus 15% high and 31% (9 cases, and 4 with no value); index 31% high and 76% (10 cases, and 7 with no value); dielectric constant κ 4% low and 23% (13 cases, and 1 with no value). Over amorphous materials of all sorts, they were 1% high and 2% for 50 bond lengths, and 1% high and 13% for 53 coordination numbers. The index did no better than predicting no change. No formation energy or thermal conductivity was compared.", "properties": {"Young's modulus": {"bar": "missed, with an error in a change of 31%, against a bar of 22% and 143% for predicting no change", "least_change_taken_as_resolved": "37%"}, "dielectric constant κ": {"bar": "missed, with an error in a change of 23%, against a bar of 15% and 40% for predicting no change", "least_change_taken_as_resolved": "27%"}, "mean bond length": {"bar": "missed, with an error in a change of 2.7% among films, against a bar of 2% and 22% for predicting no change", "least_change_taken_as_resolved": "4%"}, "mean coordination number": {"bar": "missed, with an error in a change of 13% (15% among films), against a bar of 10% and 69% for predicting no change", "least_change_taken_as_resolved": "17%"}}, "failed": {"refractive index": "an error in a change of 76%, against a bar of 3.5% and 18% for predicting no change"}}, "atoms_in_the_cell": {"C": 25, "Si": 75}, "density_g_per_cm3": 2.384, "youngs_modulus_gpa": 142.306, "mean_coordination": 3.92, "mean_bond_length_angstrom": 2.162, "formation_energy_ev_per_atom": 0.254, "pressure_gpa": -5.093, "bulk_modulus_gpa": 82.405, "shear_modulus_gpa": 58.698, "hse06_gap_between_levels_at_gamma_ev": 0.236, "failures": ["It gave no response to a field. Its gap in r²SCAN is under 0.25 eV, which is too narrow for a finite field."], "structure_from_the_learned_potential": {"cubic_cell_side_angstrom": 11.879, "positions_angstrom": {"C": [[4.515, 2.088, 2.139], [11.367, 4.761, 2.863], [6.101, 0.827, 0.06], [7.682, 1.43, 2.878], [4.738, 5.338, 2.281], [7.06, 3.652, 1.131], [2.196, 8.339, 5.779], [5.291, 1.96, 8.68], [9.664, 5.252, 0.89], [10.162, 2.286, 1.223], [2.18, 3.742, 2.829], [2.278, 6.126, 7.808], [3.961, 8.517, 3.003], [8.643, 10.568, 4.216], [7.096, 6.727, 0.686], [8.948, 6.309, 9.968], [11.685, 2.257, 8.071], [4.24, 6.15, 5.193], [0.578, 3.922, 11.847], [8.408, 3.409, 10.576], [9.577, 8.271, 0.338], [0.308, 6.857, 0.753], [2.02, 6.7, 3.145], [11.319, 7.438, 6.73], [1.268, 5.156, 5.495]], "Si": [[11.504, 5.136, 1.004], [9.478, 7.771, 6.738], [0.219, 9.753, 2.821], [10.438, 8.798, 10.561], [5.447, 7.557, 5.721], [10.941, 1.355, 9.646], [1.736, 0.647, 0.072], [2.045, 7.151, 1.328], [0.583, 8.867, 6.727], [8.377, 2.932, 3.982], [7.917, 5.307, 3.931], [3.717, 0.902, 8.305], [2.995, 11.486, 10.168], [1.129, 5.138, 3.638], [2.576, 6.44, 6.002], [11.181, 4.131, 8.425], [8.986, 7.854, 9.021], [8.402, 1.708, 6.081], [3.357, 7.443, 8.698], [3.693, 8.894, 6.848], [6.625, 3.907, 11.167], [4.594, 11.069, 6.836], [6.322, 1.956, 1.643], [5.0, 3.719, 7.89], [10.561, 3.034, 2.995], [2.136, 3.492, 5.797], [7.787, 8.537, 0.972], [11.239, 10.85, 9.431], [3.39, 9.279, 1.275], [6.888, 5.176, 7.968], [6.888, 10.736, 7.516], [4.387, 4.217, 5.46], [2.223, 3.896, 0.897], [5.822, 6.158, 11.243], [7.062, 1.221, 8.109], [5.43, 9.212, 3.951], [2.692, 4.496, 8.678], [3.561, 2.114, 0.428], [9.106, 0.761, 1.711], [7.491, 0.253, 4.361], [10.909, 7.944, 1.642], [1.755, 2.416, 7.818], [7.851, 0.141, 11.581], [8.9, 3.599, 0.537], [4.091, 3.709, 3.049], [0.794, 4.843, 10.182], [7.559, 6.408, 6.034], [3.905, 6.622, 3.367], [5.16, 11.478, 4.6], [0.434, 7.229, 10.796], [0.33, 5.842, 7.016], [8.902, 4.659, 9.263], [1.506, 9.978, 8.964], [3.588, 0.72, 3.157], [5.301, 2.085, 10.673], [4.915, 11.043, 11.739], [6.878, 9.916, 11.201], [1.839, 2.15, 3.889], [2.398, 8.511, 10.571], [2.099, 8.443, 3.89], [6.933, 8.975, 9.102], [2.024, 11.08, 1.883], [5.673, 6.968, 9.061], [6.617, 5.345, 1.965], [7.615, 9.344, 3.172], [8.841, 10.022, 6.091], [8.599, 1.642, 9.893], [3.807, 5.675, 0.639], [11.515, 1.325, 4.3], [11.656, 2.176, 11.82], [9.879, 5.938, 2.732], [10.275, 11.256, 3.373], [10.885, 10.816, 7.041], [8.862, 6.533, 11.746], [10.814, 1.304, 6.584]]}}, "structure_relaxed_by_dft": {"cubic_cell_side_angstrom": 11.879, "positions_angstrom": {"C": [[4.507, 2.082, 2.127], [11.354, 4.748, 2.872], [6.098, 0.852, 0.032], [7.677, 1.413, 2.861], [4.727, 5.332, 2.264], [7.055, 3.645, 1.122], [2.178, 8.329, 5.765], [5.296, 1.96, 8.671], [9.645, 5.237, 0.902], [10.162, 2.272, 1.222], [2.179, 3.729, 2.827], [2.275, 6.119, 7.813], [3.921, 8.51, 2.983], [8.643, 10.559, 4.222], [7.094, 6.719, 0.693], [8.939, 6.3, 9.97], [11.681, 2.25, 8.085], [4.234, 6.127, 5.192], [0.578, 3.928, 11.843], [8.403, 3.408, 10.575], [9.57, 8.269, 0.336], [0.283, 6.848, 0.762], [2.01, 6.672, 3.14], [11.304, 7.438, 6.712], [1.253, 5.134, 5.501]], "Si": [[11.489, 5.123, 1.011], [9.459, 7.767, 6.746], [0.228, 9.76, 2.814], [10.444, 8.792, 10.561], [5.435, 7.55, 5.702], [10.942, 1.332, 9.653], [1.739, 0.655, 0.057], [2.011, 7.118, 1.329], [0.581, 8.865, 6.726], [8.391, 2.918, 3.967], [7.892, 5.273, 3.94], [3.709, 0.897, 8.294], [2.978, 11.493, 10.142], [1.114, 5.118, 3.645], [2.57, 6.421, 6.003], [11.181, 4.145, 8.424], [8.985, 7.849, 9.03], [8.404, 1.689, 6.081], [3.379, 7.447, 8.667], [3.688, 8.902, 6.815], [6.626, 3.906, 11.158], [4.597, 11.067, 6.839], [6.317, 1.957, 1.624], [5.011, 3.733, 7.897], [10.567, 3.022, 2.983], [2.142, 3.47, 5.794], [7.784, 8.525, 0.958], [11.248, 10.817, 9.443], [3.338, 9.213, 1.187], [6.906, 5.187, 7.943], [6.883, 10.737, 7.541], [4.403, 4.169, 5.45], [2.225, 3.913, 0.894], [5.829, 6.145, 11.23], [7.065, 1.22, 8.124], [5.381, 9.232, 3.927], [2.695, 4.485, 8.704], [3.561, 2.133, 0.391], [9.117, 0.737, 1.698], [7.475, 0.252, 4.353], [10.893, 7.939, 1.664], [1.765, 2.437, 7.828], [7.852, 0.15, 11.576], [8.894, 3.584, 0.543], [4.085, 3.705, 3.045], [0.796, 4.867, 10.186], [7.556, 6.416, 6.01], [3.887, 6.6, 3.367], [5.155, 11.489, 4.601], [0.439, 7.241, 10.803], [0.317, 5.836, 7.009], [8.901, 4.646, 9.254], [1.523, 9.944, 8.944], [3.583, 0.704, 3.147], [5.301, 2.108, 10.648], [4.908, 11.084, 11.721], [6.871, 9.922, 11.228], [1.836, 2.135, 3.896], [2.441, 8.481, 10.579], [2.07, 8.424, 3.881], [6.925, 8.985, 9.137], [2.042, 11.072, 1.854], [5.682, 6.953, 9.058], [6.609, 5.323, 1.965], [7.554, 9.438, 3.131], [8.811, 10.004, 6.106], [8.605, 1.639, 9.894], [3.798, 5.704, 0.605], [11.517, 1.329, 4.302], [11.659, 2.17, 11.824], [9.851, 5.912, 2.735], [10.289, 11.262, 3.371], [10.88, 10.804, 7.038], [8.863, 6.518, 11.751], [10.83, 1.291, 6.591]]}}, "run_times": ["melt and quenches on learned NEPs in LAMMPS, and an anneal on PET-MAD-S 1.6, 6 runs (100 atoms): 2,392 to 3,374 s each on 4 vCPUs (Intel Xeon).", "r²SCAN+rVV10 relaxation in VASP, 6 runs (100 atoms): 565 to 1,576 s each on 16 vCPUs (AMD EPYC, Intel Xeon).", "r²SCAN response to a field in VASP, with no result, 2 runs: 54 to 87 s each on 16 vCPUs (AMD EPYC, Intel Xeon).", "r²SCAN+rVV10 elastic constants in VASP, 6 runs (100 atoms): 819 to 1,291 s each on 16 vCPUs (AMD EPYC, Intel Xeon).", "HSE06 levels in VASP, 4 runs (100 atoms): 107 to 173 s each on 16 vCPUs (AMD EPYC, Intel Xeon).", "r²SCAN optical spectrum in VASP, 4 runs (100 atoms): 337 to 774 s each on 16 vCPUs (AMD EPYC).", "r²SCAN response to a field in VASP, 2 runs (100 atoms): 1,398 to 2,425 s each on 16 vCPUs (AMD EPYC).", "r²SCAN+rVV10 force constants in VASP, 2 runs (100 atoms): 644 to 675 s each on 16 vCPUs (AMD EPYC)."]}